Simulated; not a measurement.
{"title": "Diffusion of B through NbSi₂, as an interstitial", "series": ["B in silicides, between the sites", "Light impurities in NbSi₂, between the sites"], "method": "Plane-wave PAW DFT in VASP 6.6.1, in a neutral periodic cell of the ideal crystal, of fixed size, with no spin–orbit coupling. The supercells have no spin, though PBEsol tested the guest's main structures for a moment. The learned potentials PET-OMat-S 1.0 and PET-MAD-S 1.6 proposed structures and shaped the optimiser's steps, and give none of the values. r²SCAN relaxed them with quicker settings: a coarse 2×2×2 k-mesh, a smearing of 0.2 eV, a cutoff of 400 eV, and softer PAW datasets, some with fewer semicore shells. Those also gave the guest's force constants, by central differences with the host held still. Its final energies are single points at 500 eV, with the recommended or harder datasets, on a 5×4×4 mesh in the coarse mesh's density (Harris's energy), extrapolated from a smearing of 0.1 eV to none. For those each structure was given any symmetry that it had within 0.1 Å, and stretched to those datasets' lattice, which was relaxed at 800 eV. r²SCAN+rVV10, PBEsol and RPBE gave single points at those structures on the coarse mesh, stretched to each one's own lattice (for r²SCAN+rVV10 only to first order, by the pressure), and take r²SCAN's correction for the mesh and its force constants. Each relaxed its own gases and elements.", "search": "Between them the potentials found 10 forms and tried 46 paths. r²SCAN's runs on those that could matter numbered 12 for single points, 1 for relaxations and 3 for searches for saddles. Each new saddle that converged was followed down to its ends. Twenty random cases were searched again, harder and from another seed but with the same potentials. They gave no path that was over 0.02 eV (1%) lower. The guest may push out a host atom that stays near, but the crystal has no other defect. In a real film, grain boundaries are often much faster than the lattice.", "definitions": "A migration barrier is the highest saddle of the lowest path found on which the guest can travel without end in those directions, over its lowest form. Directions are on the conventional cell's three axes. The diffusivity is a lone interstitial's, from harmonic transition-state theory for each hop found, summed over the crystal's network of them. It counts only the guest's own vibrations, and leaves out the host's, tunnelling, recrossing, expansion, melting and changes of phase. The theory fails where a barrier is under a few kT, and an error of 0.1 eV is 0.75 decades at 400 °C. The activation energy and D₀ are those of the tangent to ln D against 1/kT. The permeability is the interstitials' steady flux times a film's thickness, with 1 bar of each named gas on one side and no guest on the other. It assumes a dilute solution, surfaces in equilibrium with the gases, and that no compound of the guest forms, so under a reactive gas it's only a coefficient, to be scaled down to the guest's real activity. A relaxation volume is the defect's swelling of the crystal at a fixed shape: the rise in the cell's pressure times its volume, over the bulk modulus for an even scaling of the perfect crystal. A free crystal's can differ much where the crystal is anisotropic or its atoms shift under pressure, and a small one even in sign. The strain energy is roughly what the even swelling would release, and hasn't been taken off.", "known_errors": "The main method was set against measurements of B, C, N or O in compounds: 1 of its activation energies was off by 8% (0.17 eV too high). That had too few cases for a verdict. Any other quantity here is unchecked. In tests, a still finer mesh moved barriers by up to 0.04 eV (3%) in eight cases, harder datasets at 600 eV by up to 0.01 eV (1%) in six, and a self-consistent density by as much in five. The fine mesh's own correction can be 0.2 eV (about 10%), so the path that the coarse one chose may not be quite the lowest. The cell's size wasn't tested. Relaxation volumes come from the coarse mesh, and were up to 12% off for five interstitials, and probably about 20% for copper's vacancy, though one doubtful test gave 50%. A hop that seemed to lie well under the highest had only one single point, which can miss its top.", "host": {"name": "NbSi₂", "structure": "CrSi₂ type", "space_group": "P6_222 (180)", "r²SCAN lattice constants, Å": [4.794, 4.794, 6.579], "r²SCAN bulk modulus, under a uniform stretch with no relaxation, GPa": 185, "supercell": "162 sites, about 13 Å or more from their images", "formation energy, eV per atom": {"r²SCAN": -0.53, "r²SCAN+rVV10": -0.56, "PBEsol": -0.66, "RPBE": -0.53}, "r²SCAN mean Bader charges, e": {"Nb": 0.88, "Si": -0.44}}, "traps": "In r²SCAN, the Nb vacancy binds this guest by 0.61 eV. In r²SCAN, the Si vacancy binds this guest by 1.71 eV. Such traps lower the effective diffusivity, but not the steady permeation by interstitials.", "values": {"migration barrier within the (0 0 1) plane, eV": {"static": {"r²SCAN": 2.24, "r²SCAN+rVV10": 2.25, "PBEsol": 2.19, "RPBE": 2.04}, "with zero-point energies": {"r²SCAN": 2.2, "r²SCAN+rVV10": 2.22, "PBEsol": 2.15, "RPBE": 2.01}}, "migration barrier in all three dimensions, eV": {"static": {"r²SCAN": 2.48, "r²SCAN+rVV10": 2.5, "PBEsol": 2.42, "RPBE": 2.24}, "with zero-point energies": {"r²SCAN": 2.46, "r²SCAN+rVV10": 2.48, "PBEsol": 2.4, "RPBE": 2.22}}, "agreement": "r²SCAN, r²SCAN+rVV10, PBEsol and RPBE put the lowest static barrier from 2.04 to 2.25 eV, a spread of 9% of r²SCAN's value.", "directions": "At its barrier, travel within the (0 0 1) plane is by separate channels or layers that run different ways, and one guest keeps to one of them. They meet 2.45 eV over the lowest form, in r²SCAN with the quicker settings.", "diffusivity in the fastest direction": {"direction, in r²SCAN at 400 °C": "within the (0 0 1) plane", "log₁₀ D, with D in m²/s": {"100 °C": {"r²SCAN": -35.8, "r²SCAN+rVV10": -36.0, "PBEsol": -35.2, "RPBE": -33.2}, "400 °C": {"r²SCAN": -22.4, "r²SCAN+rVV10": -22.5, "PBEsol": -22.0, "RPBE": -20.9}, "800 °C": {"r²SCAN": -16.2, "r²SCAN+rVV10": -16.2, "PBEsol": -15.9, "RPBE": -15.2}}, "activation energy at 400 °C, eV": {"r²SCAN": 2.23, "r²SCAN+rVV10": 2.25, "PBEsol": 2.18, "RPBE": 2.04}, "log₁₀ D₀ at 400 °C, with D₀ in m²/s": {"r²SCAN": -5.7, "r²SCAN+rVV10": -5.7, "PBEsol": -5.7, "RPBE": -5.7}}, "diffusivity in the slowest direction": {"direction, in r²SCAN at 400 °C": "along [0 0 1]", "log₁₀ D, with D in m²/s": {"100 °C": {"r²SCAN": -39.3, "r²SCAN+rVV10": -39.6, "PBEsol": -38.5, "RPBE": -36.1}, "400 °C": {"r²SCAN": -24.4, "r²SCAN+rVV10": -24.5, "PBEsol": -23.9, "RPBE": -22.6}, "800 °C": {"r²SCAN": -17.5, "r²SCAN+rVV10": -17.6, "PBEsol": -17.2, "RPBE": -16.3}}, "activation energy at 400 °C, eV": {"r²SCAN": 2.48, "r²SCAN+rVV10": 2.5, "PBEsol": 2.42, "RPBE": 2.24}, "log₁₀ D₀ at 400 °C, with D₀ in m²/s": {"r²SCAN": -5.8, "r²SCAN+rVV10": -5.8, "PBEsol": -5.8, "RPBE": -5.8}}, "log₁₀ of the permeability in the fastest direction, in atoms m⁻¹ s⁻¹": {"under B₂H₆ and H₂": {"100 °C": {"r²SCAN": -14.0, "r²SCAN+rVV10": -13.0, "PBEsol": -13.0, "RPBE": -12.6}, "400 °C": {"r²SCAN": 4.6, "r²SCAN+rVV10": 5.2, "PBEsol": 5.1, "RPBE": 5.4}, "800 °C": {"r²SCAN": 13.4, "r²SCAN+rVV10": 13.7, "PBEsol": 13.7, "RPBE": 13.9}}}}, "the lowest form, in r²SCAN": {"form": "The guest lies 1.71 Å from the nearest site, which is one of Si.", "guest's nearest atoms' distances, Å": {"Si": [2.02, 2.02, 2.02, 2.02], "Nb": [2.62, 2.62, 2.62, 2.62]}, "guest's Bader charge, e": -2.14, "guest's Bader volume, Å³": 12.9, "quanta of the guest's vibrations, meV": [64, 75, 83], "relaxation volume, Å³": 5.4, "strain energy of the fixed cell, eV": 0.01, "atoms around the guest (x y z from it, Å)": "Si 1.41 0.66 -1.28; Si -0.14 1.55 1.28; Si 0.14 -1.55 1.28; Si -1.41 -0.66 -1.28; Nb 2.37 -0.02 1.10; Nb -2.37 0.02 1.10; Nb -1.20 2.05 -1.10; Nb 1.20 -2.05 -1.10"}, "the highest saddle for travel within the (0 0 1) plane, in r²SCAN": {"on a hop in which": "the guest moves 2.41 Å", "form": "The guest lies 0.79 Å from the nearest site, which is one of Si. Site with no atom of its own within 0.7 Å: Si (0.8 Å from the guest). An atom of Si (1.9 Å from the guest) lies off the sites, or shares one.", "guest's nearest atoms' distances, Å": {"Si": [1.89, 2.0], "Nb": [2.21]}, "guest's Bader charge, e": -1.47, "guest's Bader volume, Å³": 11.8, "quanta of the guest's vibrations across the path, meV": [52, 103], "relaxation volume, Å³": 8.5, "strain energy of the fixed cell, eV": 0.02, "atoms around the guest (x y z from it, Å)": "Si 1.39 -0.74 1.05; Si -0.67 0.48 -1.82; Nb -1.85 1.12 0.47; Si 0.57 2.38 0.48; Nb 1.72 -0.97 -1.61; Si -1.82 -1.78 0.46; Nb -0.59 -0.97 2.63; Si 1.74 1.76 -1.70; Si -0.68 -2.42 -1.71; Nb 0.60 -3.15 0.50; Si -0.58 1.76 2.69; Nb 3.03 1.13 0.51; Si 1.80 0.58 2.88"}, "the highest saddle for travel in all three dimensions, in r²SCAN": {"on a hop in which": "the guest moves 3.27 Å", "form": "The guest lies 1.16 Å from the nearest site, which is one of Si.", "guest's nearest atoms' distances, Å": {"Si": [1.83], "Nb": [1.99]}, "guest's Bader charge, e": -1.33, "guest's Bader volume, Å³": 10.9, "quanta of the guest's vibrations across the path, meV": [49, 126], "relaxation volume, Å³": 10.2, "strain energy of the fixed cell, eV": 0.03, "atoms around the guest (x y z from it, Å)": "Si 1.58 -0.91 0.00; Nb -1.73 1.00 0.00; Nb -0.23 -1.19 -2.10; Nb 0.91 0.80 2.10; Si 0.83 2.29 -0.02; Si -1.57 -1.87 0.02; Si -1.57 -0.56 2.20; Si -0.30 1.64 -2.20; Si 2.23 0.12 -2.24; Si 1.01 -1.99 2.24"}, "path": {"about": "These hops can be repeated without end, with any steps between forms that differ by under 0.35 Å, which are taken to have no barrier and aren't listed. Energies here are r²SCAN's with the quicker settings, which can be 0.1 eV or more off, over form A, which is the lowest. A form with no energy wasn't fully relaxed in DFT, and its shape may be a learned potential's.", "forms": {"A": {"energy, eV": 0.0, "form": "The guest lies 1.71 Å from the nearest site, which is one of Si.", "guest's nearest atoms' distances, Å": {"Si": [2.02, 2.02, 2.02, 2.02], "Nb": [2.62, 2.62, 2.62, 2.62]}}, "B": {"energy, eV": null, "form": "The guest lies 1.79 Å from the nearest site, which is one of Si.", "guest's nearest atoms' distances, Å": {"Si": [2.05, 2.05, 2.05, 2.05], "Nb": [2.55, 2.55, 2.56, 2.56]}}}, "hops": [{"from": "A", "to": "B", "in which": "the guest moves 2.41 Å", "top, eV": 2.2}, {"from": "B", "to": "A", "in which": "the guest moves 2.41 Å", "top, eV": 2.2}]}, "run_times": ["a perfect crystal, relaxed in r²SCAN in VASP, 5 runs (1 to 12 atoms): 56 to 686 s each on 32 vCPUs (AMD EPYC, Intel Xeon).", "a perfect crystal, relaxed in PBEsol in VASP, 4 runs (1 to 12 atoms): 35 to 513 s each on 32 vCPUs (AMD EPYC, Intel Xeon).", "a perfect crystal, relaxed in RPBE in VASP, 4 runs (1 to 12 atoms): 33 to 371 s each on 32 vCPUs (AMD EPYC, Intel Xeon).", "a perfect crystal, relaxed in r²SCAN+rVV10 in VASP, 4 runs (1 to 12 atoms): 77 to 641 s each on 32 vCPUs (AMD EPYC, Intel Xeon).", "a reference gas, relaxed in r²SCAN in VASP, with its vibrations, 2 runs (2 to 8 atoms): 197 to 926 s each on 16 vCPUs (AMD EPYC).", "a reference gas, relaxed in PBEsol in VASP, with its vibrations, 2 runs (2 to 8 atoms): 195 to 347 s each on 16 vCPUs (AMD EPYC).", "a reference gas, relaxed in RPBE in VASP, with its vibrations, 2 runs (2 to 8 atoms): 90 to 338 s each on 16 vCPUs (AMD EPYC).", "a reference gas, relaxed in r²SCAN+rVV10 in VASP, with its vibrations, 2 runs (2 to 8 atoms): 550 to 2,376 s each on 16 vCPUs (AMD EPYC).", "single points in r²SCAN and r²SCAN+rVV10 in VASP, with Bader charges by critic2, and r²SCAN's levels on the fine mesh, 4 runs (162 to 163 atoms): 4,396 to 12,947 s each on 32 vCPUs (AMD EPYC, Intel Xeon).", "a PBEsol single point in VASP, on the coarse mesh, 4 runs (162 to 163 atoms): 1,080 to 1,417 s each on 16 vCPUs (AMD EPYC).", "a RPBE single point in VASP, on the coarse mesh, 4 runs (162 to 163 atoms): 1,156 to 1,938 s each on 16 vCPUs (AMD EPYC, Intel Xeon).", "a search for forms and paths with the learned potential PET-OMat-S 1.0, which only proposes structures (163 atoms): 624 s on 8 vCPUs (AMD EPYC).", "a search for forms and paths with the learned potential PET-MAD-S 1.6, which only proposes structures (163 atoms): 860 s on 8 vCPUs (Intel Xeon).", "the choice of the next runs, with any further paths from the learned potential PET-OMat-S 1.0, 4 runs: 1 to 2 s each on 4 vCPUs (AMD EPYC, Intel Xeon).", "a r²SCAN single point in VASP, to screen a proposed structure, 12 runs (163 atoms): 1,005 to 3,586 s each on 16 vCPUs (AMD EPYC, Intel Xeon).", "a r²SCAN relaxation in VASP, with the guest's force constants (163 atoms): 7,212 s on 32 vCPUs (AMD EPYC).", "a r²SCAN search for a saddle in VASP, with the guest's force constants and a descent to its ends, 3 runs (163 atoms): 4,380 to 8,574 s each on 32 vCPUs (AMD EPYC).", "PBEsol single points in VASP, with and without spin, 2 runs (163 atoms): 3,513 to 3,860 s each on 16 vCPUs (AMD EPYC, Intel Xeon)."]}